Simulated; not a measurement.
{"formula": "Hf2Co2Zn3", "space_group": "C2/m", "property": "magnetocrystalline anisotropy and orbital moments", "method": {"name": "r²SCAN with spin–orbit coupling, in the projected form, by second variation, summed by tetrahedra", "program": "dft", "known_error": "On 20 ferromagnetic metals in our tests, given their measured structures and orders, it had the measured easy direction for 16 and the anisotropy constant within a factor of two for 10, but another order can reverse its sign. r²SCAN has no unique form for spins that can tilt. On 60 random magnets with small cells, in the DFT code but with smearing, older PAW data and coarser k-meshes, the spin–orbit part in its multicollinear form, which we trust less, differed from the projected form's by a median of 21%, and had the other sign for 6. In the projected form, second variation came within 10% of self-consistent runs for 56 of the 58 of those that had both."}, "notes": ["With so heavy an element, second variation can be a third off a self-consistent result.", "The anisotropy is for 0 K, and includes the dipolar energy. We haven't tested the orbital moments against measurements.", "The remaining notes are on the crystal's structure and ground state.", "r²SCAN puts the magnetic metals Cr, Fe and Co too low in energy beside many of their compounds, so one that has been made can seem unstable, most of all where that element is among its competing phases.", "r²SCAN can give a metal moments that are too large, or that the real one lacks, and can choose the wrong order."], "structure": {"cell": {"a": 9.038, "b": 4.011, "c": 5.988, "beta": 103.36}, "sites": [["Hf", "4i", 0.3764, 0, 0.6434], ["Co", "4i", 0.0926, 0, 0.655], ["Zn", "2a", 0, 0, 0], ["Zn", "4i", 0.2965, 0, 0.1227]], "relaxed_in": "r²SCAN", "starting_structure": "a calculated one from the Alexandria database"}, "values": {"anisotropy_constant_MJ_per_m3": 0.23, "anisotropy_energy_meV_per_magnetic_atom": 0.077, "easy_axis": "[1 0 −0.44]", "hard_axis": "[0.32 0 1]", "direction_is_clear_of_the_k_point_error": true, "orbital_moments_μB": {"spins along [1 0 −0.44]": {"Hf": -0.003, "Co": 0.063}, "spins along b": {"Hf": -0.008, "Co": 0.055}}}, "ground_state": {"method": "r²SCAN", "program": "dft", "energy_above_hull_meV_per_atom": 66, "magnetic_order": "antiferromagnetic"}, "notes_on_the_results": {"notes": ["In the calculated order, spins are parallel out to 4.01 Å, and opposed in all of the Co–Co pairs at 4.24 Å and in none at 4.57 Å. The real crystal's pattern can be another.", "Spin–orbit coupling is added to the collinear state by second variation. In r²SCAN the spin moments within atomic spheres are Co ±1.03 μB.", "The easiest direction is [1 0 −0.44]. Spins along b cost 0.077 meV per magnetic atom more, and along [0.32 0 1], the hardest, 0.143. The barrier between the first two is K = 0.233 MJ/m³, to within about 0.029 from the k-points and how they are summed.", "In meV per magnetic atom, the energy along b less that along [1 0 −0.44] is made of +0.082 from spin–orbit coupling in second variation with smearing, +0.000 from removing the smearing and −0.005 from the dipolar fields between the atoms (without a sample's shape). Half the change in each element's spin–orbit energy is Hf −0.001, Co +0.074, Zn +0.011. That splits what two elements cause together equally between them, and would add up to the first part if second order were exact.", "Orbital moments are means over a site's atoms, projected on orthogonalised (Löwdin) atomic orbitals, in second variation, and positive where parallel to the atom's spin.", "The dipolar part is summed over the spin density of the run without spin–orbit coupling. It leaves out each atom's field on itself, taking an atom to be all the points that lie nearest to it.", "In its projected form, r²SCAN sees the spin density only along the direction that is being tested, so a tilt of the spins away from that direction has no exchange field.", "The finest k-mesh has 1,600 points. The directions' energies are summed on it by tetrahedra, which have no smearing but converge more slowly with the k-mesh. The density, the spin and orbital moments and the elements' shares have a Gaussian smearing of 0.1 eV. The PAW data and the cutoff, of 561 eV, are the defaults of the DFT code."]}, "run_times": {"this_property": ["r²SCAN single point (14 atoms, 200 k-points, spin-polarised): 43 s on 8 vCPUs (Intel Xeon).", "NumPy and SciPy, dipolar sum over the spin density: 6 s on 8 vCPUs (Intel Xeon).", "r²SCAN single point with force-theorem magnetic anisotropy, continued from the converged state (14 atoms, 200 k-points, 1,600-point k-mesh for the non-self-consistent bands, spin-polarised): 7.3 min on 8 vCPUs (Intel Xeon).", "Together these used 65 vCPU-minutes."]}}